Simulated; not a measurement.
{"step": "HfCp2Cl2* + SiH3* → HfCp2Cl* + SiH3Cl*", "abbreviations": {"Cp": "cyclopentadienyl, C5H5"}, "face": "HfSi(210)", "about": "Part of a network of reactions for the thermal atomic layer deposition of HfSi on itself. The slab was cut from the crystal at rev-vdW-DF2's lattice (a = 6.878, b = 3.778, c = 5.234 Å), and is 6.0 Å thick, with its lowest 42% of atoms held and Si outermost. In rev-vdW-DF2 it had the lowest surface energy of 39 endings of 9 low-index faces that aren't polar, each in its smallest cell, at chemical potentials midway between those of the film's equilibria with its two neighbouring solids. In rev-vdW-DF2's tests of this slab with Cl, CO and an adatom, a finer k-mesh than the energies' moved an energy of adsorption by up to 0.004 eV (0.2%), a wider cell (where the site was the same) by 0.009 eV (0.5%), and more held layers by 0.07 eV (4.1%), where the percentages are of those energies' mean size.", "method": "Plane-wave PAW DFT in our DFT code. rev-vdW-DF2 made the structures and vibrations, from starts that learned potentials proposed, and r²SCAN+rVV10, optB88-vdW and RPBE are single points on those structures. optB88-vdW is close kin to rev-vdW-DF2, so their agreement shows little, and RPBE has no dispersion, so it binds large fragments too weakly. A star marks what is adsorbed. Each fragment is alone in its cell on a clean face, where a film that grows is crowded and rough. Energies are electronic, with no zero-point energy unless they say so. The slab is Hf48Si48, with its lowest 40 atoms held, in a cell of 2.14 nm² by 25 Å, with a dipole correction. Its k-mesh is 2×2 shifted for structures and 2×2 shifted for energies, which are extrapolated from a Gaussian smearing of 0.2 eV. Each energy had a search for lower electronic states. rev-vdW-DF2's also tested for a magnet, and the other methods have spin only where it found one. Wavenumbers are with the slab held still, so by the reduced mass the stretch of a bond to one of its atoms is too low, by up to about half where that atom is much the lighter. Reactants and products are each at their lowest found, and apart, from runs that aren't among those timed here. For a metal complex that any cycle doses, a whole silane, H2, O2, O3 and N2O, that is only among the forms in which it lands from the gas. Atoms count as bonded within 1.22 times the sum of their covalent radii plus 0.1 Å, and hollows of different stacking aren't told apart.", "search": "The learned potential PET-MAD began 18 scans and 40 guesses with the bonds half made, and refined the lowest. DFT tried 1 of the lowest paths, and a lower one may exist. Moves between sites and conformers are taken to be faster than the step. One calculator jumped between all these structures, which is the likely cause of any warning on its trajectory's energy.", "known_errors": ["Against 15 barriers of small molecules on Ru, Rh, Ir and NiAl, derived from measurements (three are those of functionals that match molecular beams, one of them RPBE), the mean absolute error was 0.41 eV (46% of the mean size) in rev-vdW-DF2, 0.50 (55%) in r²SCAN+rVV10, 0.35 (39%) in optB88-vdW and 0.16 (18%) in RPBE. On average rev-vdW-DF2 put the 7 from the gas 0.56 eV (77%) too low, the 5 splittings on the surface 0.29 eV (31%) too low and the 3 recombinations 0.28 eV (22%) too high. In rev-vdW-DF2, 29 differences between them of over 0.2 eV (0.87 on average) were 58% off, and 86% had the right sign. So rev-vdW-DF2 missed our pass mark (0.2 eV and 25%, with differences under 50% off and 85% right in sign). RPBE met it. Trends between faces are barely tested. No measured case had a halogen, a precursor or a large ligand, or was on Mo or a silicide.", "In all 26 whole reactions that were checked against tabulated enthalpies (of metal halides, carbonyls and RuO₄), all four methods put the way from the gaseous precursor to the film too far uphill, by a mean 1.6 to 1.9 eV a molecule (47% to 57% of the mean size). Their spread doesn't show this error, and how it's shared among the steps is unknown.", "A random 162 steps were searched again on PET-MAD alone, about three times as hard and from another seed. In rev-vdW-DF2 its top was over 0.1 eV lower (about 14% of a typical barrier) in 24, and that much higher in 11. Only 10 of the lower ones were converged saddles that lead to the products, and those were at most 0.5 eV lower.", "As a test of the program alone, VASP made r²SCAN+rVV10 single points on the same structures for 1099 steps of smaller fragments without spin. Its barriers differed from our DFT code's by a mean 0.004 eV (0.6% of their mean size), and by at most 0.03."], "outcome": "On the lowest proposed path DFT couldn't converge this step's saddle, so the barrier is only an estimate, which may be too high or too low. The top is no stationary point: DFT relaxed it with its reacting coordinates held where PET-MAD's path was highest, and with springs on any other bond within the adsorbate that was about to part. ", "reaction_energy_eV": {"rev-vdW-DF2": 0.46, "r²SCAN+rVV10": 0.58, "optB88-vdW": 0.61, "RPBE": 0.9, "range": "0.44 eV, 69% of their mean size (0.15 eV without RPBE)", "signs": "agree"}, "in_rev-vdW-DF2": {"apart": {"HfCp2Cl2*": "Hf to 1 Si; Cl to 1 Hf (×2)", "SiH3*": "Si to 2 Hf and 1 Si; H to 1 Hf (×2)", "HfCp2Cl*": "Hf to 3 Hf and 2 Si; C to 1 Hf (×3); H to 1 Hf; Cl to 1 Hf", "SiH3Cl*": "Si to 2 Hf and 1 Si; H to 1 Hf (×2); Cl to 1 Hf"}, "at_the_top": {"bonds_to_the_slab_Å": {"Hf1–Si(s)": [2.95, 3.05], "Hf1–Hf(s)": [3.74, 3.79], "H7–Hf(s)": [2.32], "Cl22–Hf(s)": [2.69], "Cl23–Hf(s)": [2.52], "Si24–Hf(s)": [2.68, 3.24], "H26–Hf(s)": [1.96]}, "own_bonds_Å": {"Hf1–C2": 2.55, "Hf1–C4": 2.56, "C2–C4": 1.42, "Hf1–C6": 2.55, "C4–C6": 1.42, "Hf1–C8": 2.53, "C6–C8": 1.42, "Hf1–C10": 2.56, "C2–C10": 1.41, "C8–C10": 1.42, "Hf1–C12": 2.56, "Hf1–C14": 2.51, "C12–C14": 1.41, "Hf1–C16": 2.52, "C14–C16": 1.43, "Hf1–C18": 2.52, "C16–C18": 1.41, "Hf1–C20": 2.53, "C12–C20": 1.41, "C18–C20": 1.43, "Hf1–Cl23": 2.59, "Cl22–Si24": 2.35, "Si24–H25": 1.49, "Si24–H26": 1.66, "Si24–H27": 1.5}, "bader_charge_e": -0.7, "bader_charges_e": {"Hf1": 1.86, "C2": -0.13, "C4": -0.15, "C6": -0.21, "C8": -0.15, "C10": -0.12, "C12": -0.11, "C14": -0.15, "C16": -0.13, "C18": -0.15, "C20": -0.22, "Cl22": -0.74, "Cl23": -0.69, "Si24": 1.82}, "work_function_eV": {"clean": 4.4, "with_it": 3.84}, "d_band_centre_of_the_bonded_atoms_when_clean_eV": 1.41, "largest_move_of_a_slab_atom_Å": 0.24}}, "notes": ["Whatever has over nine atoms other than H is in a wider cell than the rest. Each energy is taken against its own cell's clean slab."], "run_times": ["a search for a fragment's poses with the learned potential PET-MAD (119 atoms): 1,873 s on 16 vCPUs (AMD EPYC).", "a search for a step's saddles with the learned potential PET-MAD (123 atoms): 2,801 s on 16 vCPUs (AMD EPYC).", "rev-vdW-DF2 search for a saddle and its ends in our DFT code, with the learned potential PET-MAD choosing the steps (123 atoms): 9,304 s on 16 vCPUs (Intel Xeon).", "rev-vdW-DF2 relaxation of a slab in our DFT code (96 atoms): 89 s on 16 vCPUs (AMD EPYC).", "rev-vdW-DF2 single point on a slab in our DFT code, with a search for lower electronic states, 3 runs (96 to 123 atoms): 130 to 553 s each on 16 vCPUs (AMD EPYC, Intel Xeon).", "r²SCAN+rVV10 single point on a slab in our DFT code, with a search for lower electronic states, 2 runs (96 to 123 atoms): 272 to 327 s each on 16 vCPUs (AMD EPYC, Intel Xeon).", "optB88-vdW single point on a slab in our DFT code, with a search for lower electronic states, 2 runs (96 to 123 atoms): 97 to 138 s each on 16 vCPUs (AMD EPYC, Intel Xeon).", "RPBE single point on a slab in our DFT code, with a search for lower electronic states, 2 runs (96 to 123 atoms): 66 to 98 s each on 16 vCPUs (AMD EPYC).", "rev-vdW-DF2 force constants of an adsorbate by finite differences in our DFT code, 5 runs (123 atoms): 1,304 to 6,260 s each on 16 vCPUs (AMD EPYC, Intel Xeon)."]}